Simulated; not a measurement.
{"formula": "Rb2MgF4", "space_group": "I4/mmm", "property": "Seebeck coefficient against doping and temperature", "of": {"carriers": "electrons"}, "method": {"name": "Boltzmann equation at a constant relaxation time, on HSE06's bands with spin–orbit coupling, as our own script fitted them to its levels and r²SCAN's", "program": "The DFT code and BoltzTraP2 26.3.1", "known_error": "In our only tests with gaps over 1 eV in r²SCAN, on three oxides and TiCoSb, whose gaps reach 2.2 eV, it fell short of all 14 measured coefficients, typically by a third."}, "notes": ["BoltzTraP2 interpolated the bands from 116 k-points that symmetry leaves distinct, and misses further points near the edges by about 2 meV.", "Each mass is that of one parabolic band with as many electrons and the same conductivity or Seebeck coefficient.", "The values without an axis are for grains of all orientations side by side.", "While one sign of carrier conducts, the coefficient depends on how the relaxation time changes with energy, and not on its length. The second set of values has scattering in proportion to the density of states, which in doped crystals missed measurements by more, nearly always falling short, and sometimes had the wrong sign.", "The highest power factor is sought among the dopings of 10¹⁷ to 10²¹ per cm³ that give the coefficient the carriers' own sign, and leave the Fermi level within 0.5 eV of the gap.", "Doping only moves the Fermi level in the static crystal's bands, which is crude at 10²¹ per cm³. Phonon drag and polarons are left out, and whether the crystal can be so doped or so heated isn't calculated.", "The remaining notes are on the crystal's structure and ground state.", "The gap of a halide in r²SCAN is typically 25 to 35% too narrow, by our tests."], "caution": "Some of these results are doubtful; see the notes after them.", "values": {"net_doping_per_cm3": [1e+18, 1e+19, 1e+20, 1e+21], "seebeck_coefficient_microvolt_per_K": {"300 K": [-406, -215, -69, null], "600 K": [-496, -300, -125, null], "900 K": [-549, -352, -167, null]}, "seebeck_coefficient_with_scattering_by_density_of_states_microvolt_per_K": {"300 K": [-357, -172, -45, null], "600 K": [-448, -254, -89, null], "900 K": [-499, -303, -124, null]}, "seebeck_coefficient_by_axis_microvolt_per_K": {"a": {"300 K": [-406, -215, -69, null], "600 K": [-496, -300, -126, null], "900 K": [-550, -353, -168, null]}, "c": {"300 K": [-406, -215, -69, null], "600 K": [-495, -299, -124, null], "900 K": [-547, -350, -165, null]}}, "conductivity_over_relaxation_time_1e18_per_ohm_m_s": {"300 K": [0.055, 0.55, 5.3, null], "600 K": [0.054, 0.53, 5.2, null], "900 K": [0.052, 0.52, 5.1, null]}, "conductivity_over_relaxation_time_by_axis_1e18_per_ohm_m_s": {"a": {"300 K": [0.056, 0.56, 5.4, null], "600 K": [0.055, 0.55, 5.3, null], "900 K": [0.054, 0.54, 5.2, null]}, "c": {"300 K": [0.053, 0.52, 5.0, null], "600 K": [0.051, 0.51, 4.9, null], "900 K": [0.05, 0.49, 4.8, null]}}, "fermi_level_above_the_conduction_band_bottom_eV": {"300 K": [-0.06, 0.01, 0.15, null], "600 K": [-0.17, -0.04, 0.13, null], "900 K": [-0.3, -0.12, 0.11, null]}, "conductivity_mass_in_electron_masses": {"300 K": [0.51, 0.52, 0.53, null], "600 K": [0.53, 0.53, 0.54, null], "900 K": [0.54, 0.54, 0.55, null]}, "seebeck_mass_in_electron_masses": {"300 K": [0.51, 0.51, 0.51, null], "600 K": [0.51, 0.51, 0.51, null], "900 K": [0.51, 0.51, 0.52, null]}, "highest_power_factor_over_relaxation_time_1e10_W_per_m_K2_s": {"300 K": 3.0, "600 K": 8.2, "900 K": 15}, "doping_at_that_power_factor_per_cm3": {"300 K": 3e+19, "600 K": 9e+19, "900 K": 2e+20}, "seebeck_coefficient_at_that_power_factor_microvolt_per_K": {"300 K": -129, "600 K": -135, "900 K": -136}, "gap_of_these_bands_eV": 8.6}, "structure": {"cell": {"a": 4.052, "c": 13.791}, "sites": [["Rb", "4e", 0, 0, 0.3513], ["Mg", "2a", 0, 0, 0], ["F", "4c", 0, 0.5, 0], ["F", "4e", 0, 0, 0.1446]], "relaxed_in": "r²SCAN", "starting_structure": "a calculated one from the Materials Project"}, "ground_state": {"method": "r²SCAN", "program": "dft", "energy_above_hull_meV_per_atom": 0, "magnetic_order": "none"}, "notes_on_the_results": {"notes": ["The bands are r²SCAN's, corrected by a fit to HSE06's own levels at 51 k-points. Near the edges the fit misses a point that is left out of it by about 2 meV, on average.", "The bands have a gap of 8.60 eV, against a gap of 7.30 eV in r²SCAN with spin–orbit coupling.", "Within 0.3 eV of their bottom, the conduction bands have minima at Γ (one valley).", "A null Seebeck coefficient at one doping is where the Fermi level would lie over 0.5 eV beyond the gap, which wasn't calculated."]}, "run_times": {"this_property": ["r²SCAN+SOC single point with band energies, 2 runs (7 atoms, 72 k-points): 9 s (bands at 48 k-points) and 11 s (bands at 87 k-points) on 16 vCPUs (Intel Xeon).", "r²SCAN+SOC single point with band energies, 3 runs (7 atoms, 72 k-points): from 7 s (bands at 12 k-points) to 17 s (bands at 19 k-points) on 4 vCPUs, summing to 34 s.", "Gaussian-process model of a hybrid's correction to the bands, 3 runs: 1 to 2 s each on 4 vCPUs (AMD EPYC), summing to 5 s.", "HSE06+SOC single point with band energies, 2 runs (7 atoms, 75 k-points, light settings): 28 s (bands at 17 k-points) and 77 s (bands at 22 k-points) on 16 vCPUs (Intel Xeon).", "BoltzTraP2, band interpolation and Boltzmann transport (7 atoms, 11 bands, 116 irreducible k-points): 6 s on 4 vCPUs (AMD EPYC).", "BoltzTraP2, band interpolation and search for valleys (7 atoms, 11 bands, 116 irreducible k-points): 4 s on 4 vCPUs (AMD EPYC).", "Together these used 37 vCPU-minutes."]}}